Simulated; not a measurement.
{"formula": "C20H10F10", "space_group": "P-1", "property": "band gap", "method": {"name": "HSE06, without phonons or spin–orbit coupling, but for the values that name the coupling", "program": "dft", "known_error": ""}, "notes": ["Coordinates of k are in the reciprocal axes of the conventional cell."], "structure": {"cell": {"a": 5.768, "b": 8.434, "c": 8.856, "alpha": 72.45, "beta": 83.35, "gamma": 79.41}, "sites": [["C", "2i", 0.0484, 0.0247, 0.0463], ["C", "2i", 0.0807, 0.2332, 0.1824], ["C", "2i", 0.0842, 0.4556, 0.7579], ["C", "2i", 0.1368, 0.4562, 0.2876], ["C", "2i", 0.1427, 0.6762, 0.8632], ["C", "2i", 0.1579, 0.0728, 0.1461], ["C", "2i", 0.2195, 0.3022, 0.2586], ["C", "2i", 0.2238, 0.5232, 0.8334], ["C", "2i", 0.292, 0.8502, 0.4029], ["C", "2i", 0.3567, 0.9432, 0.2274], ["H", "2i", 0.1477, 0.3354, 0.735], ["H", "2i", 0.2516, 0.7283, 0.922], ["H", "2i", 0.2465, 0.5067, 0.3474], ["H", "2i", 0.3966, 0.4561, 0.8693], ["H", "2i", 0.3921, 0.2371, 0.2951], ["F", "2i", 0.0927, 0.7875, 0.4131], ["F", "2i", 0.2628, 0.9533, 0.4942], ["F", "2i", 0.4195, 0.8204, 0.1534], ["F", "2i", 0.4443, -0.0086, 0.7735], ["F", "2i", 0.4645, 0.7225, 0.4586]], "relaxed_in": "r²SCAN+rVV10", "starting_structure": "a measured one from the Crystallography Open Database"}, "values": {"band_gap_eV": 2.37, "gap_type": "direct", "valence_top_at": "zone-boundary point k = (0, 0, 0.5)", "conduction_bottom_at": "zone-boundary point k = (0, 0, 0.5)", "least_direct_gap_eV": 2.37, "band_gap_with_spin_orbit_eV": 2.37}, "ground_state": {"method": "r²SCAN+rVV10", "program": "dft", "energy_above_hull_meV_per_atom": 324, "band_gap_eV": 1.85, "magnetic_order": "none"}, "notes_on_the_results": {"notes": ["The conduction bands are as low at a point near k = (0.13, 0, 0.24), to within 0.01 eV.", "Spin–orbit coupling doesn't change the gap in r²SCAN on this structure, and so is taken not to change HSE06's.", "The remaining notes are on the crystal's structure and ground state.", "Its volume ends 10% smaller than in the measured structure from which it began. The calculation leaves out thermal and zero-point expansion."]}, "run_times": {"this_property": ["HSE06 single point with band energies (40 atoms, 24 k-points, bands at 7 k-points): 64 s on 16 vCPUs (Intel Xeon).", "r²SCAN single point, 2 runs (40 atoms): 8 s (24 k-points) and 20 s (112 k-points) on 16 vCPUs (Intel Xeon).", "r²SCAN single point with band energies, 2 runs (40 atoms, 24 k-points): 6 s (bands at 53 k-points) and 21 s (bands at 116 k-points) on 16 vCPUs.", "r²SCAN+SOC single point with band energies (40 atoms, 24 k-points, with a search for the band edges over many further k-points): 29 s on 16 vCPUs (Intel Xeon).", "Together these used 39 vCPU-minutes.", "Of these, the runs added for a study of the band edges with spin–orbit coupling (methods run: r²SCAN, r²SCAN+SOC) used 22 vCPU-minutes.", "A calculation may also rest on runs that weren't added for it."]}}